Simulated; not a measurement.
{"formula": "Cu2Sn3Cl8", "space_group": "C2/m", "property": "relaxed structure and formation energy", "method": {"name": "r²SCAN+rVV10", "program": "dft"}, "notes": ["The values with spin–orbit coupling rest on a further run, with no atom moved. All the others leave it out.", "The hull is built from a list of measured and predicted phases of these elements, in the same method. Most of those were relaxed by a learned potential and then loosely by DFT, which in a few left the potential's cell as it was.", "In our tests the cohesive energies of 22 transition metals missed by 0.4 eV per atom on average, and a compound carries its elements' errors in proportion.", "A label such as Sn1 counts that element's sites, in the structure's order.", "The formation energy is relative to fcc Cu, grey Sn and Cl₂ molecules.", "Our list of phases has no other structure of this formula, so none was compared.", "r²SCAN binds monovalent Cu in halides too weakly against divalent Cu and the metal, by 0.3 to 0.5 eV for each Cu atom in our tests against measurement. So it makes the real CuCl, CuBr and CuI unstable, and halides with less Cu too stable.", "r²SCAN+rVV10 puts Cu's and Ag's filled d levels too high, so such a compound's gap is typically 1 to 2 eV too narrow, and can close."], "structure": {"cell": {"a": 12.292, "b": 8.35, "c": 7.127, "beta": 112.69}, "sites": [["Cu", "4i", 0.3781, 0, 0.9169], ["Sn", "2a", 0, 0, 0], ["Sn", "4h", 0, 0.2611, 0.5], ["Cl", "4i", 0.1344, 0, 0.7525], ["Cl", "4i", 0.368, 0, 0.2296], ["Cl", "8j", 0.1284, 0.2639, 0.242]], "relaxed_in": "r²SCAN+rVV10", "before_relaxation": {"source": "a calculated one from the Alexandria database", "space_group": "C2/m", "cell": {"a": 13.757, "b": 8.29, "c": 7.161, "beta": 109.89}, "sites": [["Cu", "4i", 0.3934, 0, 0.9255], ["Sn", "2a", 0, 0, 0], ["Sn", "4h", 0, 0.2611, 0.5], ["Cl", "4i", 0.1177, 0, 0.7364], ["Cl", "4i", 0.3758, 0, 0.2292], ["Cl", "8j", 0.1192, 0.2625, 0.2369]]}}, "values": {"formation_energy_eV_per_atom": -0.959, "energy_above_hull_meV_per_atom": 79, "cohesive_energy_eV_per_atom": 3.2, "band_gap_eV": 1.94, "gap_is_direct": false, "least_direct_gap_eV": 2.07, "density_g_per_cm3": 3.77, "volume_Å3_per_atom": 25.95, "magnetic_order": "none", "formation_energy_with_spin_orbit_eV_per_atom": -0.952, "band_gap_with_spin_orbit_eV": 1.89, "least_direct_gap_with_spin_orbit_eV": 2.02, "dimensions_of_bonding": 3, "is_polar": false, "nearest_neighbours_Å": {"Cu–Cl": 2.26, "Sn–Cl": 2.81}, "neighbours": {"Cu": "4 Cl (2 at 2.26, 1 at 2.28 and 1 at 2.76 Å) and 1 Cu at 2.77 Å [CuCl₄, with angles of 87, 88, 119 and 121°]", "Sn1": "6 Cl (2 at 2.84 and 4 at 2.87 Å) [SnCl₆ octahedron, angles 80 to 100°]", "Sn2": "6 Cl (2 at 2.81, 2 at 2.85 and 2 at 2.90 Å) [SnCl₆ octahedron, angles 82 to 97°]", "Cl1": "1 Cu at 2.76 Å and 3 Sn (1 at 2.84 and 2 at 2.90 Å)", "Cl2": "1 Cu at 2.28 Å and 2 Sn at 2.81 Å", "Cl3": "1 Cu at 2.26 Å and 2 Sn at 2.85 and 2.87 Å"}, "shortest_distances_of_other_pairs_Å": {"Sn–Sn": 3.99}, "lowest_mixture_of_other_formulas": [{"formula": "SnCl2", "space_group": "Pnma", "share_of_atoms": 0.692, "formation_energy_eV_per_atom": -1.218, "structure_is_from": "the Materials Project"}, {"formula": "Cu3Cl4", "space_group": "I-42m", "share_of_atoms": 0.269, "formation_energy_eV_per_atom": -0.725, "structure_is_from": "OQMD"}, {"formula": "Cu", "share_of_atoms": 0.038}], "energy_above_that_mixture_meV_per_atom": 79}, "notes_on_the_results": {"notes": ["DFT reaches this structure both by itself and after a learned potential has taken the relaxation's first steps. No distortion of lower symmetry was looked for, except any that an order of spins or orbitals brings, so the crystal may be unstable against one.", "Through its 4 Cl, Cu shares corners with 9 Sn. Through its 6 Cl, each Sn shares edges with 4 Sn, and corners with 6 Cu.", "The crystal's strongest bonds, judged by their lengths, formed layers before its relaxation, and now form a three-dimensional network. A bond that joins them, Cu–Cl, has shortened from 3.57 to 2.76 Å.", "No moments survive from a start with parallel spins.", "The band gap is indirect, from the zone-boundary point k = (0.5, 0.5, 0) to Γ. The least direct gap lies at Γ. Here k is in the reciprocal axes of the conventional cell."], "on_the_method": {"known_error": "On compounds with a large volume per atom in our tests, it missed measured formation enthalpies by 0.06 eV per atom and volumes by 1.7% on average. Its competing phases and elements may have used any of our builds. Put on one zero, their energies agreed within 0.13 meV per atom in nine of ten, but about one magnetic run in fifty ended in another state."}}, "run_times": {"relaxation_and_ground_state": ["The learned potential PET-MAD, first guess at the structure, which DFT may not use (13 atoms): 14 s on 4 vCPUs (Intel Xeon).", "r²SCAN+rVV10 single point, 3 runs (13 atoms): from 11 s (24 k-points) to 27 s (30 k-points, spin-polarised) on 4 vCPUs (Intel Xeon), summing to 62 s.", "r²SCAN+rVV10 relaxation, 4 runs (13 atoms): from 5 s (24 k-points, 2 steps) to 20 s (24 k-points, 8 steps) on 16 vCPUs, summing to 45 s.", "r²SCAN+rVV10 single point with band energies, 2 runs (13 atoms, 30 k-points): 5 s (bands at 53 k-points) and 16 s (bands at 89 k-points) on 16 vCPUs.", "r²SCAN+rVV10 single point with band energies (13 atoms, 30 k-points, bands at 15 k-points): 23 s on 4 vCPUs (Intel Xeon).", "r²SCAN+rVV10+SOC single point with band energies (13 atoms, 24 k-points, bands at 9 k-points): 19 s on 16 vCPUs (Intel Xeon).", "Together these used 29 vCPU-minutes."]}}